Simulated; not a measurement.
{"formula": "BaNiTeO6", "space_group": "P312", "property": "orbital make-up of the electronic states", "method": {"name": "r²SCAN+U (U = 2.4 eV on Ni), with Löwdin's projections of the states", "program": "our DFT code", "known_error": "In our tests on eleven compounds of Cr to Ni, VASP's U, which acts on other orbitals than our DFT code's, gave the d states 1 to 9 points more of the valence edge, in one made the lowest empty state another band's, and moved the d states' centre up by up to 0.4 eV and the anion's p down by up to 0.6 in the five where those were compared, while another choice of orbitals often changes a share by 10 to 60% of itself."}, "notes": ["Our DFT code projects the states on free atoms' orbitals, made orthogonal by Löwdin's method, and our own script averages over energy, so counts and shares are approximate.", "A shell's centre is the mean energy of the middle 80% of its filled states, over all its element's atoms, and its marks are the means around their 10% and 90% points. Its count includes its share of the bonds, so a formally empty shell has one too.", "What a shell has below the lowest energy that is counted, as in the 2s bands of N, O and F, is left out, so its count can be short.", "Energies are from the valence-band top, and states are counted down to −12 eV, or −17 for Ba 5p and Te 5s. A shell may have gaps between its marks, so its centre is a mean and needn't be a level. Weight in a distant band can pull a mark far out, and the centre too.", "The U lowers the filled states of the shell that it acts on and raises the empty ones, so these figures depend on its size.", "The shares of the highest filled and the lowest empty state are means over any states that are degenerate with them. Those within 0.3 eV can differ, since a flatter band nearby can outweigh that state.", "The rest of the states lies in shells that aren't named, such as most elements' outer s, or in no orbital, as between the atoms. Most metals' empty p shells aren't projected on, so their neighbours' counts and shares take in part of that weight.", "The empty d shell of Ba is projected on for the shares, and not for the counts.", "The d shell of Ba is wide enough to take in part of the neighbours' states, so its weight in the filled states can be too high.", "These states are calculated without spin–orbit coupling, which would split Ba 5p and Te 5p.", "The remaining notes are on the crystal's structure and ground state.", "In a compound of low-spin Fe, Co or Ni without moments, the gap in r²SCAN+U can be too wide as well as too narrow."], "values": {"filled_shells": {"Ba 5p": {"electrons_per_atom": 5.9, "centre_eV": -9.88, "lower_mark_eV": -10.1, "upper_mark_eV": -8.2}, "Ni 3d": {"electrons_per_atom": 8.0, "centre_eV": -3.32, "lower_mark_eV": -5.2, "upper_mark_eV": -0.8}, "Te 5s": {"electrons_per_atom": 0.7, "centre_eV": -8.79, "lower_mark_eV": -10.1, "upper_mark_eV": -7.0}, "Te 5p": {"electrons_per_atom": 1.2, "centre_eV": -4.83, "lower_mark_eV": -5.6, "upper_mark_eV": -2.4}, "O 2p": {"electrons_per_atom": 5.0, "centre_eV": -2.16, "lower_mark_eV": -5.5, "upper_mark_eV": -0.4}}, "shares_within_0.3_eV_of_the_valence_band_top_percent": {"O 2p": 83, "Ni 3d": 14, "Ba 5d": 1, "the rest": 2}, "shares_within_0.3_eV_of_the_conduction_band_bottom_percent": {"Ni 3d": 47, "O 2p": 43, "Ba 5d": 2, "Te 5p": 2, "the rest": 5}, "shares_of_the_highest_filled_state_percent": {"O 2p": 78, "Ni 3d": 20, "the rest": 2}, "shares_of_the_lowest_empty_state_percent": {"Ni 3d": 50, "O 2p": 38, "Ba 5d": 4, "Te 5p": 2, "the rest": 6}}, "structure": {"cell": {"a": 5.041, "c": 5.86}, "sites": [["Ba", "1a", 0, 0, 0], ["Ni", "1d", "1/3", "2/3", 0.5], ["Te", "1f", "2/3", "1/3", 0.5], ["O", "6l", 0.0077, 0.3851, 0.6831]], "relaxed_in": "r²SCAN+U (U = 2.4 eV on Ni)", "starting_structure": "a calculated one from the Alexandria database"}, "ground_state": {"method": "r²SCAN+U", "program": "our DFT code", "energy_above_hull_meV_per_atom": 14, "magnetic_order": "none"}, "notes_on_the_results": {"notes": ["The highest energy at which Ba 5p holds most of the states is −9.68 eV, and the next band begins 0.35 eV above that."]}, "run_times": {"this_property": ["Our DFT code, r²SCAN+U single point with density of states, 2 runs (9 atoms, 180 k-points, 1,690-point k-mesh for the density of states): 16 to 18 s each on 16 vCPUs (AMD EPYC).", "Of these, the runs added for the analysis of the shells (methods run: r²SCAN+U) used 4.3 vCPU-minutes.", "Of these, the runs added for the analysis of the band edges (methods run: r²SCAN+U) used 4.8 vCPU-minutes.", "A calculation may also rest on runs that weren't added for it."]}}